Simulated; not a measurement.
{"formula": "Fe17InO24", "space_group": "Imm2", "property": "magnetic ground state among collinear orders", "method": {"name": "r²SCAN+U (U = 2.5 eV on Fe)", "program": "dft", "known_error": "On oxides and halides with a U in our tests, it told rightly whether a magnet has a net moment or is an antiferromagnet in 158 of 184, missed measured ordered moments by 0.3 μB on average, and gave an order to 10 of 11 that really have none. Its competing phases and elements may have used any of our builds. Put on one zero, their energies agreed within 0.13 meV per atom in nine of ten, but about one magnetic run in fifty ended in another state."}, "notes": ["The moments are spins alone, and a site's is that within a sphere whose radius is about 0.4 of its atom's shortest bond.", "A label such as Fe1 counts that element's sites, in the structure's order.", "In our tests on oxides, the gap in r²SCAN with a U missed measured ones by 0.5 eV on average, and was about as often too wide as too narrow."], "caution": "Some of these results are doubtful; see the notes after them.", "structure": {"cell": {"a": 5.96, "b": 18.01, "c": 8.545}, "sites": [["Fe", "2a", 0, 0, 0], ["Fe", "4c", 0.2477, 0, 0.378], ["Fe", "4d", 0, 0.0852, 0.6315], ["Fe", "4d", 0, 0.1657, 0.2606], ["Fe", "4d", 0, 0.2514, 0.6228], ["Fe", "4d", 0, 0.3323, 0.0009], ["Fe", "4d", 0, 0.4162, 0.6378], ["Fe", "8e", 0.2471, 0.1692, 0.8824], ["In", "2b", 0, 0.5, 0.2654], ["O", "4c", 0.2239, 0, 0.623], ["O", "4c", 0.2668, 0, 0.1261], ["O", "4d", 0, 0.0818, 0.39], ["O", "4d", 0, 0.0834, 0.8676], ["O", "4d", 0, 0.2485, 0.3921], ["O", "4d", 0, 0.2467, 0.8713], ["O", "4d", 0, 0.4062, 0.4011], ["O", "4d", 0, 0.4176, 0.8716], ["O", "8e", 0.2366, 0.1671, 0.6294], ["O", "8e", 0.2346, 0.3331, 0.6353]], "relaxed_in": "r²SCAN+U (U = 2.5 eV on Fe)", "starting_structure": "a calculated one from the Materials Project"}, "values": {"magnetic_order": "ferrimagnetic", "kind_of_order_is_decided_in_this_method": true, "net_moment_μB_per_formula_unit": 29.0, "magnetisation_T": 0.74, "site_moments_μB": {"Fe1": -3.72, "Fe2": 3.44, "Fe3": 3.96, "Fe4": -3.7, "Fe5": 3.88, "Fe6": -3.74, "Fe7": 3.95, "Fe8": 3.43, "O1": 0.21, "O2": 0.09, "O5": 0.04, "O7": 0.18, "O8": 0.03, "O9": 0.07, "O10": 0.1}, "list_of_orders": [{"order": "the ground state's order (spins opposed in none of the Fe5–Fe8 pairs at 2.95 Å, none of the Fe2–Fe7 pairs at 2.97 Å and all of the Fe6–Fe8 pairs at 3.47 Å)", "energy_meV_per_magnetic_atom": -162}, {"order": "spins opposed in half of the Fe5–Fe8 pairs at 2.95 Å, none of the Fe2–Fe7 pairs at 2.97 Å and half of the Fe6–Fe8 pairs at 3.47 Å", "energy_meV_per_magnetic_atom": -136}, {"order": "spins opposed in none of the Fe5–Fe8 pairs at 2.95 Å, half of the Fe2–Fe7 pairs at 2.97 Å and all of the Fe6–Fe8 pairs at 3.47 Å", "energy_meV_per_magnetic_atom": -117}, {"order": "spins opposed in all of the Fe5–Fe8 pairs at 2.95 Å, none of the Fe2–Fe7 pairs at 2.97 Å and all of the Fe6–Fe8 pairs at 3.47 Å", "energy_meV_per_magnetic_atom": -108}, {"order": "parallel spins", "energy_meV_per_magnetic_atom": 0}]}, "ground_state": {"method": "r²SCAN+U", "program": "dft", "energy_above_hull_meV_per_atom": 8}, "notes_on_the_results": {"notes": ["By their coarse meshes of k-points, the list's energies can be several meV off.", "The lowest calculated mixture of competing phases rests on the fitted energy of Fe, with which that metal's compounds are usually off by 0.1 eV for each of its atoms, and seldom by over 0.3. Alloys and other metal-rich compounds of Fe are left out in r²SCAN+U, and one of them might lower the mixture.", "Spins are parallel out to 3.07 Å, and opposed in all of the Fe6–Fe8 pairs at 3.44 Å and in all of the Fe6–Fe7 pairs at 3.45 Å.", "This is the lowest state found from 76 collinear starts. The list's distances and energies, per Fe, are from rougher runs with fewer k-points, on the structure relaxed from parallel spins. With the two compared states relaxed and with the full k-points, this state lies 170 meV per Fe below parallel spins. The list leaves out further states, from −116 up.", "The electrons with a U may settle in several states, and this is the lowest that a search found in this cell."]}}